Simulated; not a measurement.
{"formula": "Na2PuO4", "space_group": "Pbam", "property": "relaxed structure and formation energy", "method": {"name": "r²SCAN+U (U = 1 eV on Pu)", "program": "dft", "known_error": "On 18 oxides and halides of Np and Pu in our tests, each left out of the fit of its elements' energies, it missed measured formation enthalpies by 0.04 eV per atom on average, but, partly against estimated enthalpies, it put some halides 0.05 to 0.27 too low."}, "notes": ["A learned potential took the relaxation's first steps, and DFT finished it. No distortion of lower symmetry was looked for, except any that an order of spins or orbitals brings, so the crystal may be unstable against one.", "The values with spin–orbit coupling rest on a further run, with no atom moved and the spins started along c. All the others leave it out.", "The hull is built from a list of measured and predicted phases of these elements, in the same method. Most of those were relaxed by a learned potential and then loosely by DFT, which in a few left the potential's cell as it was.", "The energies of the metals with a U, and of O₂, F₂ and Cl₂, each have a shift that is fitted to measured formation enthalpies.", "The density takes Pu's mass number as 244.", "A label such as O1 counts that element's sites, in the structure's order.", "The formation energy is relative to bcc Na, Pu's fitted energy and O₂'s fitted energy.", "The moments on plutonium are the spins alone, without the orbital moment, which opposes the spin and is usually as large or larger. The real moments on plutonium, and their order, may be quite different, or they may vanish.", "Plutonium has no stable isotope, so this crystal is radioactive.", "The formation energy isn't corrected for spin–orbit coupling.", "In our tests on NpO₂ and PuO₂, the gap in r²SCAN+U was 0.9 to 1.4 eV too narrow (against the measured gaps in McCleskey et al., J. Appl. Phys. 113, 013515, 2013).", "r²SCAN+U can choose the wrong magnetic order, or give one to a crystal that really has none."], "caution": "Some of these results are doubtful; see the notes after them.", "values": {"formation_energy_eV_per_atom": -2.438, "energy_above_hull_meV_per_atom": 0, "band_gap_eV": 1.28, "gap_is_direct": false, "least_direct_gap_eV": 1.39, "density_g_per_cm3": 6.23, "volume_Å3_per_atom": 13.48, "magnetic_order": "ferromagnetic", "kind_of_order_is_decided_in_this_method": false, "net_moment_μB_per_formula_unit": 2.0, "band_gap_with_spin_orbit_eV": 1.22, "dimensions_of_bonding": 3, "is_polar": false, "nearest_neighbours_Å": {"Pu–O": 1.87, "Na–O": 2.33}, "neighbours": {"Na": "7 O at 2.33 to 2.69 Å", "Pu": "6 O (2 at 1.87 and 4 at 2.19 Å, the nearest two 180° apart) [PuO₆ octahedron, uneven bonds, angles 75 to 105°]", "O1": "2 Pu at 2.19 Å and 3 Na (1 at 2.33, 1 at 2.54 and 1 at 2.69 Å)", "O2": "1 Pu at 1.87 Å and 4 Na (2 at 2.44 and 2 at 2.47 Å)"}, "shortest_distances_of_other_pairs_Å": {"Na–Na": 3.16, "Pu–Pu": 3.46, "Na–Pu": 3.49}, "lowest_mixture_of_other_formulas": [{"formula": "Na5PuO6", "space_group": "C2/m", "share_of_atoms": 0.49, "formation_energy_eV_per_atom": -2.155, "structure_is_by_analogy": true}, {"formula": "Na2Pu2O7", "space_group": "P2_1/m", "share_of_atoms": 0.449, "formation_energy_eV_per_atom": -2.553, "structure_is_by_analogy": true}, {"formula": "PuO2", "space_group": "Fm-3m", "share_of_atoms": 0.061, "formation_energy_eV_per_atom": -3.613, "structure_is_from": "the Materials Project"}], "energy_above_that_mixture_meV_per_atom": -15}, "structure": {"cell": {"a": 5.729, "b": 9.506, "c": 3.465}, "sites": [["Na", "4g", 0.0641, 0.3203, 0], ["Pu", "2b", 0, 0, 0.5], ["O", "4g", 0.2165, 0.0526, 0], ["O", "4h", 0.1357, 0.8208, 0.5]], "relaxed_in": "r²SCAN+U (U = 1 eV on Pu)", "before_relaxation": {"source": "a guess, made by putting other elements into another crystal's structure, and relaxing or resizing it with learned potentials", "space_group": "Pbam", "cell": {"a": 5.68, "b": 9.679, "c": 3.424}, "sites": [["Na", "4g", 0.0603, 0.3168, 0], ["Pu", "2b", 0, 0, 0.5], ["O", "4g", 0.2128, 0.0547, 0], ["O", "4h", 0.1412, 0.823, 0.5]]}}, "notes_on_the_results": {"notes": ["Through its 7 O, Na shares faces with 2 Na, edges with 3 Na and 4 Pu, and corners with 6 Na and 2 Pu. Through its 6 O, Pu shares edges with 8 Na and 2 Pu, and corners with 4 Na.", "Learned potentials relaxed some other structures of this formula and put them higher, and DFT didn't calculate them. The nearest is in space group I4/mmm, and is estimated to lie about 90 meV per atom higher.", "The relaxed crystal is itself among the listed phases, one built by analogy with a form of Na₂UO₄.", "The magnetic order is undecided, since the lowest states are too close to rank with confidence.", "Occupations of the f shells' natural orbitals, out of 1 for each spin, with U = 1 eV on Pu: Pu, majority 0.99, 0.96, 0.61, 0.33 × 2, 0.23, 0.17 and minority 0.45, 0.24, 0.21, 0.14, 0.11, 0.07, 0.01. These 5f orbitals are found without spin–orbit coupling, which would mix them, so the real states are combinations of them.", "The electrons with a U may settle in several states, and this is the lowest that a search found in this cell.", "The band gap is indirect, from a point near k = (0.5, 0.06, 0.17) to a point near k = (0.03, 0.05, 0.28). Both edges of the gap belong to the majority spin. The least direct gap within one spin lies at a point near k = (0.42, 0, 0.21). Here k is in the reciprocal axes of the conventional cell."]}, "run_times": {"relaxation_and_ground_state": ["The learned potential PET-OMat, first guess at the structure, which DFT may not use (14 atoms): 10 s on 4 vCPUs (AMD EPYC).", "r²SCAN+U single point, 14 runs: from 14 s (14 atoms, 24 k-points, spin-polarised, light settings) to 88 s (28 atoms, 24 k-points, spin-polarised, light settings) on 4 vCPUs (Intel Xeon), summing to 8.9 min.", "r²SCAN+U single point, 6 runs (spin-polarised): from 9 s (14 atoms, 210 k-points) to 57 s (14 atoms, 60 k-points) on 16 vCPUs, summing to 3.1 min.", "r²SCAN+U search for the lowest filling of the orbitals, 2 runs (14 atoms, 18 k-points, spin-polarised, light settings): 12 to 19 s each on 4 vCPUs (Intel Xeon).", "r²SCAN+U relaxation (14 atoms, 60 k-points, spin-polarised, 8 steps): 72 s on 16 vCPUs (Intel Xeon).", "r²SCAN+U single point with band energies, 3 runs (14 atoms, 216 k-points, spin-polarised): from 11 s (bands at 35 k-points) to 15 s (bands at 92 k-points) on 16 vCPUs (AMD EPYC), summing to 38 s.", "r²SCAN+U single point with band energies (14 atoms, 30 k-points, bands at 22 k-points, spin-polarised): 36 s on 4 vCPUs (Intel Xeon).", "r²SCAN+U+SOC single point with band energies (14 atoms, 30 k-points, bands at 22 k-points): 30 s on 16 vCPUs (AMD EPYC).", "Together these used 2.1 vCPU-hours."]}}